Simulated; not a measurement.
{"property": "adsorption energy", "adsorbate": "H", "adsorbate_name": "hydrogen atom", "adsorbate_formula": "H", "surface": "bare rutile TiO₂(110)", "series": ["Adsorption of single atoms on bare rutile TiO₂(110), changing the element", "Adsorption of H on the bare (110) faces of rutile oxides, changing the metal", "Adsorption of H on bare TiO₂ and SrTiO₃, changing the form and face", "Adsorption of H on rutile TiO₂(110), changing how the surface is ended"], "definition": "The energy of the slab with one adsorbate, less those of the relaxed clean slab and the free adsorbate, so that a negative one means binding. It has no zero-point, thermal or spin–orbit term.", "method": "Plane-wave PAW DFT, with a dipole correction and Gaussian smearing of 0.01 eV, extrapolated to none. r²SCAN+rVV10 relaxed the slabs at a cutoff of 570 eV with a shifted 2×2 mesh. rev-vdW-DF2, RPBE-D3 and HSE06-D3 are self-consistent single points on those structures, at 510 eV. D3 is the dftd3 library's, with zero damping for RPBE and Becke–Johnson damping for HSE06. The free adsorbate is in a box, at Γ. The DFT code's cutoffs are the middle of a smooth edge, and its single points have its search for lower electronic states. Its runs with the adsorbate are spin-polarised, with the total moment held. This state may have a partly filled band, so it and the clean slab also had single points with a shifted 4×4 mesh, with a free moment, which ended at 0.8 μB. Those move its energy in r²SCAN+rVV10 only by 0.01 eV (0% of the first value), and the first mesh's values are kept.", "slab": "The slab was cut from the bulk crystal, with 3 trilayers, of which the lowest is held. Its back has split water, which stands in for the crystal below. Its cell has 78 O, 12 H and 36 Ti, and one adsorbate on one side, which is 0.87 per nm².", "search": "The learned potential PET-MAD with D3 proposed poses from 64 starts and 8 further moves. DFT took a few steps in 10 trials, and went on to relax 3. The search didn't look for reactions with the surface or for sites beneath it, which may lie lower. Starts were put in contact, so a barrier may lie between the gas and a structure here.", "known_errors": "Against 25 measured energies of small molecules on bare MgO, TiO₂ and ZnO, r²SCAN+rVV10 passed our check. It missed them by 0.12 eV on average (20% of their mean), always binding too strongly, and changes between like cases by 0.08 eV (23%). The other methods' errors in the energies were 9% in rev-vdW-DF2, 17% in RPBE-D3, 24% in HSE06-D3 and 19% in ωB97M-V. None of those adsorbates was a radical or a reactive fragment, so this case counts as unchecked. In 76 adsorptions of molecules on silicon and, less often, its oxide and nitride, mostly weak ones, the mean differences from our values corrected to CCSD(T) were 8% (0.05 eV) for r²SCAN+rVV10, 10% for rev-vdW-DF2, 12% for ωB97M-V, 15% for RPBE-D3 and 17% for HSE06-D3. In 70 random cases, two searches that were at least as thorough as this one differed by over 0.05 eV in five (by up to 1.2 eV, or about 50%), and in a sixth only one of them found a minimum with the molecule whole. So a lower structure is missed in a few per cent or more. In 25 cases, 1.3 to 2 times the area moved the energy by 0.02 eV on average (1%), and 0.19 at most. In 27 cases on nine crystalline faces, a slab half as thick again moved it by 0.01 eV on average (1%) and 0.08 at most, but on rutile TiO₂(110) the thickness moved it by up to 0.3 eV (12%).", "notes": ["Binding on this face swings with the number of layers. On the bare slab, split water is bound about 0.1 eV (8%) more strongly than the mean for six and seven layers, and NH₃ within 2% of it. The slab's highest filled level lies in its lower half, about 0.3 eV inside the upper half's gap."], "doubts": ["Some of these results are doubtful; see the notes after them."], "adsorption_energy_eV": {"r²SCAN+rVV10": -2.64, "rev-vdW-DF2": -2.71, "RPBE-D3": -2.49, "HSE06-D3": -2.39}, "agreement": "The 4 functionals agree on the sign. They span 0.32 eV, or 12% of r²SCAN+rVV10's value.", "the_same_from_half_of_H2_eV": {"r²SCAN+rVV10": -0.3, "rev-vdW-DF2": -0.28, "RPBE-D3": -0.21, "HSE06-D3": -0.13}, "in_r²SCAN+rVV10": {"geometry": {"about": "A bond here is a distance within 0.4 Å of the sum of two covalent radii, or 0.3 Å with H.", "binding": "It is bonded to 1 O of the surface.", "bonds_to_the_surface": {"adsorbate H to surface O (which had bonds to 2 Ti)": {"ang": [0.96], "bond_index_ICOBI": [0.79]}}, "height_of_its_lowest_H_over_the_outermost_O_ang": 0.95, "largest_move_in_the_slab_but_for_H_ang": {"Ti": 0.18}, "shortest_distance_to_its_periodic_images_ang": 10.97}, "parts_of_the_energy_eV": {"straining_the_slab": 1.34, "joining_the_two_in_those_shapes": -3.98}, "rVV10's_term_within_the_whole_eV": -0.04, "bader_charges_e": {"net_on_the_adsorbate's_atoms": 0.61, "at_its_closest_bonds_before_and_after": {"surface O (which had bonds to 2 Ti)": [-1.04, -1.24]}}, "shift_of_the_vacuum_level_on_adsorption_eV": -0.59, "moments_muB": {"free_adsorbate": 1.0, "clean_slab": 0.0, "slab_with_the_adsorbate": 1.0, "of_which_on_the_adsorbate_by_hirshfeld": 0.0, "largest_on_an_atom_of_the_slab": {"Ti": 0.08}}, "vibrations": {"about": "Harmonic and unscaled. The slab is fixed. Modes against the surface are rough, and those under 100 cm⁻¹ aren't listed.", "adsorbed_per_cm": [3753, 638, 166], "change_of_zero_point_energy_on_adsorption_eV": 0.28}, "structure": {"about": "In Å, from the slab's nearest atom, with z along the outward normal.", "cell_ang": [[10.972, 0.0, 0.0], [3.312, 10.46, 0.0], [0.0, 0.0, 27.0]], "adsorbate": ["H 0.14 -0.20 0.93"], "nearest_atoms_of_the_slab": ["O 0.00 0.00 0.00", "Ti -1.28 -0.96 -1.22", "Ti 1.30 0.93 -1.22", "O 0.01 -2.51 -1.14", "O 2.39 -0.77 -1.14", "O -2.36 -1.75 -0.04", "O 2.38 1.72 -0.04", "O -2.37 0.73 -1.16", "O 0.02 2.48 -1.16", "O 0.01 -0.01 -2.56", "Ti 1.92 -2.62 -1.48"]}}, "orbital_levels_from_the_vacuum_eV": {"about": "A thin slab's edges differ from a thick crystal's, and may be those of either face. An empty level within 1.2 eV of the vacuum is left out.", "r²SCAN+rVV10": {"clean_slab_over_the_whole_zone": {"highest_filled": -7.53, "lowest_empty": -5.3}, "free_adsorbate": {"highest_filled": -7.98}, "clean_slab_on_the_mesh": {"highest_filled": -7.59, "lowest_empty": -5.22}, "with_the_adsorbate_on_the_mesh": {"highest_filled": -4.61, "lowest_empty": -4.61, "shares_of_those_on_the_adsorbate": [0.0, 0.0]}}, "HSE06": {"clean_slab_over_the_whole_zone": {"highest_filled": -8.26, "lowest_empty": -4.88}, "free_adsorbate": {"highest_filled": -8.71}, "clean_slab_on_the_mesh": {"highest_filled": -8.33, "lowest_empty": -4.82}, "with_the_adsorbate_on_the_mesh": {"highest_filled": -4.43, "lowest_empty": -4.28, "shares_of_those_on_the_adsorbate": [0.0, 0.0]}}}, "notes_on_the_results": {"doubts": ["Its unpaired spin is spread over the slab in r²SCAN+rVV10. A self-trapped state, which could be lower, above all in a hybrid, wasn't searched for.", "With the adsorbate the slab has little or no gap in r²SCAN+rVV10, so the energy may depend more than usual on the cell, the mesh and the functional."]}, "runs_below": "They are those on the slab with its adsorbate, and any that ran out of memory. The references' had like inputs, and are left out with their warnings. The first steps were stopped after six on purpose, which the DFT code can call a failure.", "run_times": ["search for poses with the learned potential PET-MAD-S 1.6.0 and D3 (127 atoms): 580 s on 16 vCPUs (AMD EPYC).", "r²SCAN+rVV10 first steps from several poses in the DFT code, 3 runs (127 atoms): 1,050 to 2,364 s each on 8 vCPUs (AMD EPYC).", "r²SCAN+rVV10 relaxation, 3 runs (127 atoms): 285 to 669 s each on 8 vCPUs (AMD EPYC).", "r²SCAN+rVV10 forces at displaced structures, for vibrations, in the DFT code (127 atoms): 1,160 s on 8 vCPUs (AMD EPYC).", "r²SCAN+rVV10 single point (127 atoms): 632 s on 16 vCPUs (AMD EPYC).", "rev-vdW-DF2 and RPBE single points (127 atoms): 405 s on 16 vCPUs (AMD EPYC).", "HSE06 single point (127 atoms): 172 s on one H200.", "r²SCAN+rVV10 single point (127 atoms): 809 s on 32 vCPUs (Intel Xeon)."]}